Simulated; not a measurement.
{"formula": "BiCrHfO6", "space_group": "P4_2nm", "property": "magnetocrystalline anisotropy and orbital moments", "method": {"name": "r²SCAN with spin–orbit coupling, in the projected form, by second variation, without the spins' canting", "program": "dft", "known_error": "On insulators with first-row d³ or high-spin d⁵ ions in our tests, it missed the measured anisotropy by up to 0.35 meV per magnetic atom. On eight of those in the DFT code, second variation missed by up to 0.13 meV, which was half of that crystal's measured value, and gave the wrong sign for one with a tiny anisotropy. r²SCAN has no unique form for spins that can tilt. On 60 random magnets with small cells, in the DFT code but with older PAW data and coarser k-meshes, the spin–orbit part in its multicollinear form, which we trust less, differed from the projected form's by a median of 21%, and had the other sign for 6."}, "notes": ["Spin–orbit coupling is added to the collinear state by second variation. In r²SCAN the spin moments within atomic spheres are Cr ±2.37 μB. This calculation leaves out the U, so its moments and gap differ from the ground state's. Without spin–orbit coupling, and on a rough k-mesh, the gap is about 0.9 eV.", "With so heavy an element, second variation can be a third off a self-consistent result.", "The anisotropy is for 0 K, and includes the dipolar energy. We haven't tested the orbital moments against measurements.", "The remaining notes are on the crystal's structure and ground state.", "In our tests on oxides, the gap in r²SCAN with a U missed measured ones by 0.5 eV on average, and was about as often too wide as too narrow.", "r²SCAN+U can choose the wrong magnetic order, or give one to a crystal that really has none."], "caution": "Some of these results are doubtful; see the notes after them.", "structure": {"cell": {"a": 4.774, "c": 9.553}, "sites": [["Bi", "2a", 0, 0, 0], ["Cr", "2a", 0, 0, 0.3336], ["Hf", "2a", 0, 0, 0.6656], ["O", "4c", 0.1884, 0.1884, 0.4962], ["O", "4c", 0.1912, 0.1912, 0.1749], ["O", "4c", 0.203, 0.203, 0.8315]], "relaxed_in": "r²SCAN+U (U = 1 eV on Cr)", "starting_structure": "a calculated one from the Alexandria database"}, "values": {"anisotropy_constant_MJ_per_m3": -0.14, "anisotropy_energy_meV_per_magnetic_atom": -0.098, "easy_plane_at_right_angles_to": "c", "direction_is_clear_of_the_known_error": false, "orbital_moments_μB": {"spins along c": {"Cr": -0.029}, "spins along a": {"Cr": -0.033}}}, "ground_state": {"method": "r²SCAN+U", "program": "dft", "energy_above_hull_meV_per_atom": 115, "magnetic_order": "antiferromagnetic"}, "notes_on_the_results": {"notes": ["In the calculated order, spins are opposed in all of the Cr–Cr pairs at 4.77 Å and in half at 5.85 Å. The real crystal's pattern can be another.", "The spins come out lying in the plane at right angles to c. Along c they cost 0.098 meV per magnetic atom more, so K = −0.144 MJ/m³. In our tests on insulators semilocal functionals have missed by as much as this K, so which direction is easiest is in some doubt.", "In meV per magnetic atom, the energy along a less that along c is made of −0.105 from spin–orbit coupling in second variation and +0.008 from the dipolar fields between the atoms (without a sample's shape). Half the change in each element's spin–orbit energy is Bi −0.026, Cr −0.048, Hf −0.028, O −0.002. That splits what two elements cause together equally between them, and would add up to the first part if second order were exact.", "Orbital moments are means over a site's atoms, projected on orthogonalised (Löwdin) atomic orbitals, in second variation, and positive where parallel to the atom's spin.", "The dipolar part is summed over the spin density of the run without spin–orbit coupling. It leaves out each atom's field on itself, taking an atom to be all the points that lie nearest to it. With touching spheres as the atoms, it would be +0.003 meV per magnetic atom, in place of +0.008.", "In its projected form, r²SCAN sees the spin density only along the direction that is being tested, so a tilt of the spins away from that direction has no exchange field. Symmetry lets the spins cant when they lie along some of these directions. The projected form leaves out the energy of that canting, which can exceed the whole anisotropy, and reverse its sign. Second variation in the multicollinear form, which includes canting but can also give an ion a false anisotropy, above all one of spin ½, would make the whole energy along a less that along c −0.073 meV per magnetic atom, in place of −0.098.", "The finest k-mesh has 256 points, with a smearing of 0.05 eV. The directions are compared by their free energies at that smearing. The PAW data and the cutoff, of 594 eV, are the defaults of the DFT code."]}, "run_times": {"this_property": ["r²SCAN single point (36 atoms, 32 k-points, spin-polarised): 14 s on 8 vCPUs (Intel Xeon).", "NumPy and SciPy, dipolar sum over the spin density: 12 s on 8 vCPUs (Intel Xeon).", "r²SCAN single point with force-theorem magnetic anisotropy, continued from the converged state, 3 runs (36 atoms, 32 k-points, spin-polarised): from 55 s to 3.5 min (256-point k-mesh for the non-self-consistent bands) on 8 vCPUs (Intel Xeon), summing to 7.0 min.", "Together these used 59 vCPU-minutes."]}}